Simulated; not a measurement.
{"formula": "AgBiO(AsO4)", "space_group": "C2/c", "property": "Bader charges", "method": {"name": "r²SCAN, with Bader's analysis of the density", "program": "our DFT code", "known_error": "In our tests on over 100 crystals, our DFT code's and VASP's mean charges of an element differed by 0.01 e in the median, and by about 0.3 e at most, in perchlorates, where our DFT code's match a calculation with all the electrons."}, "notes": ["Sites are numbered by element in the order of the structure's list, and are given only where an element's atoms differ by 0.05 e or more.", "A Bader charge is not an oxidation state: in a salt it's usually smaller, and in an alloy it also counts how the atoms share the space.", "Our own script averages the atoms' charges, and gives any maximum of the density on a bond between two like atoms of a non-metal or metalloid to those atoms.", "Electrons between the atoms, as in an electride, count as an atom's unless the density has a maximum there.", "The values leave out spin–orbit coupling.", "The remaining notes are on the crystal's structure and ground state.", "r²SCAN puts Cu's and Ag's filled d levels too high, so such a compound's gap is typically 0.8 to 1.5 eV too narrow, and can close."], "structure": {"cell": {"a": 7.357, "b": 9.174, "c": 7.852, "beta": 115.47}, "sites": [["Ag", "4e", 0, 0.3295, 0.25], ["Bi", "4a", 0, 0, 0], ["As", "4e", 0, 0.6732, 0.25], ["O", "4e", 0, 0.0873, 0.25], ["O", "8f", 0.1078, 0.2223, 0.64], ["O", "8f", 0.1701, 0.4411, 0.9099]], "relaxed_in": "r²SCAN", "starting_structure": "a calculated one from the Alexandria database"}, "values": {"mean_charges_e": {"Ag": 0.76, "Bi": 2.32, "As": 2.8, "O": -1.17}, "charges_of_unlike_sites_e": {"O1": -1.04, "O2": -1.21, "O3": -1.21}, "mean_basin_volumes_Å3": {"Ag": 20.0, "Bi": 15.3, "As": 8.1, "O": 15.3}}, "ground_state": {"method": "r²SCAN", "program": "our DFT code", "energy_above_hull_meV_per_atom": 90, "magnetic_order": "none"}, "run_times": {"this_property": ["Our DFT code, r²SCAN single point with Bader charges (16 atoms, 384 k-points): 19 s on 16 vCPUs (AMD EPYC)."]}}